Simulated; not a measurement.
{"formula": "RbLiAg2Cl4", "space_group": "I222", "property": "effective masses", "method": {"name": "r²SCAN+rVV10 without spin–orbit coupling or phonons, as the bare bands' conductivity masses, averaged over each edge's carriers at 300 K", "program": "The DFT code and BoltzTraP2 26.3.1", "known_error": "In our tests against HSE06 with spin–orbit coupling, r²SCAN's mean masses were 8% off for the electrons of 12 semiconductors and 13% off for the holes of nine, which were mostly too light."}, "notes": ["A carrier's mass is the harmonic mean over directions.", "The distance to the next band is the least at one k-point, among the states within 0.1 eV of the edge.", "Coordinates of k are in the reciprocal axes of the conventional cell.", "The remaining notes are on the crystal's structure and ground state.", "r²SCAN+rVV10 puts Cu's and Ag's filled d levels too high, so such a compound's gap is typically 1 to 2 eV too narrow, and can close."], "values": {"electron_mass_mₑ": 0.5, "electron_masses_by_direction_mₑ": {"along a": 0.4, "along b": 0.47, "along c": 0.78}, "electron_density_of_states_mass_mₑ": 0.51, "effective_density_of_conduction_states_at_300_K_per_cm3": 9.3e+18, "conduction_bottom_at": "Γ", "distance_to_the_next_conduction_band_eV": 2.36, "hole_mass_mₑ": 0.93, "hole_masses_by_direction_mₑ": {"along a": 0.74, "along b": 0.83, "along c": 1.5}, "hole_density_of_states_mass_mₑ": 0.95, "effective_density_of_valence_states_at_300_K_per_cm3": 2.3e+19, "valence_top_at": "zone-boundary point k = (0, 0, 1)", "distance_to_the_next_valence_band_eV": 1.48}, "structure": {"cell": {"a": 6.816, "b": 7.202, "c": 7.938}, "sites": [["Rb", "2a", 0, 0, 0], ["Li", "2c", 0, 0, 0.5], ["Ag", "4j", 0, 0.5, 0.1846], ["Cl", "8k", 0.2031, 0.194, 0.3388]], "relaxed_in": "r²SCAN+rVV10", "starting_structure": "a calculated one from the Alexandria database"}, "ground_state": {"method": "r²SCAN+rVV10", "program": "dft", "energy_above_hull_meV_per_atom": 22, "magnetic_order": "none"}, "run_times": {"this_property": ["r²SCAN+rVV10 single point with band energies, 2 runs (8 atoms, 4×4×4 k-mesh): 21 s (bands at 31 k-points) and 25 s (bands at 58 k-points) on 4 vCPUs (Intel Xeon).", "r²SCAN+rVV10 single point with band energies, 4 runs (8 atoms, 4×4×4 k-mesh): from 6 s (bands at 158 k-points) to 10 s (bands at 320 k-points) on 16 vCPUs (AMD EPYC), summing to 30 s.", "BoltzTraP2, band interpolation and Boltzmann transport (8 atoms, 2 bands, 391 irreducible k-points): 13 s on 4 vCPUs (Intel Xeon).", "Together these used 12 vCPU-minutes."]}}